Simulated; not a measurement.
{"formula": "AcAg3Sc4O12", "space_group": "Im-3", "property": "orbital make-up of the electronic states", "method": {"name": "r²SCAN, with Löwdin's projections of the states", "program": "our DFT code", "known_error": "In our tests on 61 crystals, our DFT code and VASP agreed within 0.05 eV on a centre and 1 point on a share nine times in ten, but another choice of orbitals often changes a share by 10 to 60% of itself, and typically moves a centre by 0.1 eV, or by 0.3 for an early metal's d and 0.7 for a metal's p."}, "notes": ["Our DFT code projects the states on free atoms' orbitals, made orthogonal by Löwdin's method, and our own script averages over energy, so counts and shares are approximate.", "A shell's centre is the mean energy of the middle 80% of its filled states, over all its element's atoms, and its marks are the means around their 10% and 90% points. Its count includes its share of the bonds, so a formally empty shell has one too.", "What a shell has below the lowest energy that is counted, as in the 2s bands of N, O and F, is left out, so its count can be short.", "Energies are from the valence-band top, and states are counted down to −12 eV. A shell may have gaps between its marks, so its centre is a mean and needn't be a level. Weight in a distant band can pull a mark far out, and the centre too.", "The shares of the highest filled and the lowest empty state are means over any states that are degenerate with them. Those within 0.3 eV can differ, since a flatter band nearby can outweigh that state.", "The rest of the states lies in shells that aren't named, such as most elements' outer s, or in no orbital, as between the atoms. Most metals' empty p shells aren't projected on, so their neighbours' counts and shares take in part of that weight.", "The d shells of Sc and Ac are wide enough to take in part of the neighbours' states, so their weight in the filled states can be too high.", "The f shell of Ac is empty in the free atom, so its count is mixed in from other states, and its weight in the filled states depends much on the projection.", "The values leave out spin–orbit coupling.", "The remaining notes are on the crystal's structure and ground state.", "In our tests on oxides and fluorides of Cu or Ag that is beyond divalent, the gap in r²SCAN was typically 45 to 65% narrower than HSE06's, which may itself be too wide."], "values": {"filled_shells": {"Ag 4d": {"electrons_per_atom": 9.1, "centre_eV": -3.64, "lower_mark_eV": -5.2, "upper_mark_eV": -1.0}, "Sc 3d": {"electrons_per_atom": 1.2, "centre_eV": -2.45, "lower_mark_eV": -4.6, "upper_mark_eV": -0.9}, "Ac 6d": {"electrons_per_atom": 1.1, "centre_eV": -2.32, "lower_mark_eV": -4.9, "upper_mark_eV": -0.6}, "Ac 5f": {"electrons_per_atom": 0.4, "centre_eV": -2.0, "lower_mark_eV": -4.7, "upper_mark_eV": -0.4}, "O 2p": {"electrons_per_atom": 4.9, "centre_eV": -1.94, "lower_mark_eV": -4.5, "upper_mark_eV": -0.4}}, "shares_within_0.3_eV_of_the_valence_band_top_percent": {"O 2p": 79, "Ag 4d": 15, "Sc 3d": 1, "Ac 6d": 1, "the rest": 3}, "shares_within_0.3_eV_of_the_conduction_band_bottom_percent": {"O 2p": 50, "Ag 4d": 33, "Sc 3d": 11, "Ac 6d": 1, "the rest": 5}, "shares_of_the_highest_filled_state_percent": {"O 2p": 81, "Ag 4d": 14, "Sc 3d": 1, "the rest": 4}, "shares_of_the_lowest_empty_state_percent": {"O 2p": 43, "Ag 4d": 34, "Sc 3d": 16, "Ac 6d": 2, "the rest": 5}}, "structure": {"cell": {"a": 7.869}, "sites": [["Ag", "6b", 0, 0.5, 0.5], ["Sc", "8c", 0.25, 0.25, 0.25], ["Ac", "2a", 0, 0, 0], ["O", "24g", 0, 0.1692, 0.3048]], "relaxed_in": "r²SCAN", "starting_structure": "a calculated one from the Alexandria database"}, "ground_state": {"method": "r²SCAN", "program": "our DFT code", "energy_above_hull_meV_per_atom": 20, "magnetic_order": "none"}, "run_times": {"this_property": ["Our DFT code, r²SCAN single point with density of states (20 atoms, 5×5×5 k-mesh, 10×10×10 k-mesh for the density of states): 12 s on 16 vCPUs (AMD EPYC)."]}}